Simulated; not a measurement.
{"title": "Electromigration: the electrons' wind on Ni as it jumps into a vacancy of Al3Ni", "method": "Plane-wave PAW DFT, at 570 eV with a Fermi–Dirac smearing of 0.1 eV and no spin–orbit coupling, in a cell of 128 sites at the cold lattice. r²SCAN relaxed this named jump's ends, from shaken starts, and its path, by a nudged elastic band of five images that also tried three routes to the side, and searched its start and top for lower electronic states. Other routes through the crystal weren't searched here. On a spline through that band, and with no further relaxation, 29 images gave self-consistent Hamiltonians on 4×4×4 k-points, which the program projected on s, p and d orbitals on 2×2×2. The highest energy is that of a parabola through the top three. The wind is from our own script, and not from that program. It sets each Hamiltonian into the infinite crystal, solves for the scattered waves at the Fermi level (broadened by 0.06 eV) to all orders, fills them as a current would with one relaxation time for all, and sums their work on the atom and its yielding neighbours. Between images it interpolates the Hamiltonians by a cubic, and takes more points of that wherever the force peaks. PBEsol, RPBE and LAK take the same path, scaled to each one's own volume of the crystal, and start from the same spin state. This is a jump in the bulk, whereas atoms in a thin line mostly move along its boundaries and faces. LAK's energies aren't given.", "our tests": "From cells of 64 sites to ones of 108 or 125, r²SCAN's K changed by 1 to 11% for the own atoms of Al, Cu and Mo, by 9 µΩ·cm (over half of a value near zero) for Rh's, and by 40% for Ni in NiAl. From about 100 sites to twice as many, it changed by 7% for that jump and by 4% for one of Al in CuAl2. Twice as many images changed it by 2% or less for Mn in Cu and Nb in Al3Nb, by 3 and 12 µΩ·cm (17% and nearly all, of values near zero) for Ir in IrAl and Rh in RhSi, and by 6 to 48% for Co in Cu, Rh, Ir, W and Co2Si, whose electronic state seems to switch on the way. A band of 11 images changed it by at most 5% in five crooked jumps, and twice the broadening raised Mo's by 11%. On unrelaxed jumps in PBEsol, a rough second route through the program's own linear response gave the force at the top within about 15% in Cu and Al and 35% in Mo. The single relaxation time is untested, and matters most where electrons and holes nearly cancel.", "lab check": "This method missed its lab check. Against 14 firmly measured effective charges times resistivities, nearly all in noble or simple metals, the main method had the wrong sign in 1 (sodium, whose cold cell distorted), and erred by a factor of 1.7 on average, with a wrong sign counted as tenfold. Against 14 less certain ones it had the wrong sign in 4, and the factor was 3.3. In transition metals its sign was wrong in 3 of 4. Most measurements include the direct force, and laboratories differ severalfold. We found none for Ru, Mo, Rh, Ir, W or a compound.", "host": {"formula": "Al3Ni", "structure": "space group Pnma", "space group": "Pnma (62)", "a, b and c in r²SCAN, Å": [6.581, 7.308, 4.77]}, "jump": {"sites": "from the Ni site to another", "length, Å": 3.77, "in units of a, b and c": [0.5, 0.0, -0.39], "its path, in r²SCAN": "With its copies this jump leads only along chains. By itself it then carries matter only that way, so K along the jump needn't be that of the drift. The path bends 2.5 Å off the straight line. It passes through a well 0.6 eV deep, and so is really more than one hop."}, "result": {"about": "K is the current's work over the whole jump, divided by the jump's length, the charge e and the current density. It's negative where the atom is pushed along the electrons' flow, towards the anode, and K over the metal's resistivity is the wind's part of this jump's effective charge Z*. The field's direct force isn't in it. An element's measured Z* combines all the jumps that carry it through the crystal, and a solute's also has the flow of vacancies around it.", "the wind's coefficient K, in µΩ·cm, for a current along the jump": {"r²SCAN": -260, "PBEsol": -251, "RPBE": -249, "LAK": -266}, "K with the Fermi level 0.05 eV lower and higher, in r²SCAN": [-259, -257], "direction": "As calculated, with the current along the jump, the wind pushes it along the electrons' flow in each method, and their range is 7% of their mean. K's real sign may be the opposite, since this method often had the wrong sign against the few, uncertain measurements in transition metals.", "K for other currents, over the jump's length in their direction, in r²SCAN": {"along a": -280, "along c": -197}, "the size of its mean force at 10 MA/cm², in r²SCAN, eV/µm": 0.26, "the highest energy over the start, with no current, eV": {"r²SCAN": 3.05, "PBEsol": 2.93, "RPBE": 2.71}, "rates": {"about": "The common logarithm of (kT/h) exp(−E/kT), per second, for this jump once the vacancy is there, with the highest energy as E. The prefactor is assumed, so it may be a power of ten or two off. In our tests, larger cells changed such barriers by up to 7%, or by up to about 2.5 powers of ten at 105 °C.", "105 °C": {"r²SCAN": -27.8, "PBEsol": -26.2, "RPBE": -23.2}, "400 °C": {"r²SCAN": -9.7, "PBEsol": -8.8, "RPBE": -7.1}}}, "along the path, in r²SCAN": {"the atom's progress along the jump at each image, Å": [0.1, 0.33, 0.54, 0.73, 0.9, 1.03, 1.12, 1.18, 1.23, 1.29, 1.36, 1.47, 1.61, 1.78, 1.97, 2.19, 2.41, 2.64, 2.87, 3.08, 3.26, 3.41, 3.52, 3.6, 3.66, 3.69, 3.71, 3.72, 3.72], "energy at each image, eV": [0.0, 0.39, 1.17, 1.85, 2.22, 2.41, 2.57, 2.62, 2.44, 2.18, 2.06, 2.14, 2.37, 2.46, 2.25, 2.06, 2.23, 2.61, 2.91, 3.03, 3.05, 3.01, 2.79, 2.37, 1.91, 1.41, 0.82, 0.25, 0.0], "K in each stretch between images, µΩ·cm (none where the atom advances under 0.08 Å, though the work there counts in the whole)": [-55, -169, -387, -580, -631, -603, null, null, null, null, -201, -328, -377, -371, -329, -186, -37, -29, -125, -268, -444, -704, -925, null, null, null, null, null], "its nearest atoms in r²SCAN, Å": {"at the start": ["4 Al at 2.44", "1 Al at 2.46", "2 Al at 2.48", "1 Al at 2.52", "1 Al at 2.63"], "at the top": ["2 Al at 2.18", "1 Al at 2.25", "1 Al at 2.51", "1 Al at 2.56"]}, "the whole defect's resistivity, µΩ·cm per at.%": {"by our script, with Ziman's formula, along the jump": {"at the start": 16.3, "at the middle image": 44.7}, "at the start, as a mean over directions": {"by that formula": 14.2, "by the program's own solver, in r²SCAN": 13.5}}}, "series": ["The electrons' wind on the host atoms in conductors for wiring"], "structures, in r²SCAN": {"crystal": {"primitive vectors, Å": [[0.0, 0.0, 4.7698], [6.5805, 0.0, 0.0], [0.0, 7.3082, 0.0]], "atoms, Å": ["Al 0.0608 1.8271 4.3688", "Al 1.1233 3.2417 1.7423", "Al 1.1233 0.4124 1.7423", "Al 2.1669 4.0666 4.1272", "Al 4.4136 3.2417 0.6427", "Al 5.4572 6.8958 3.0276", "Al 4.4136 0.4124 0.6427", "Al 5.4572 4.0666 3.0276", "Al 2.1669 6.8958 4.1272", "Al 3.3511 1.8271 2.786", "Al 6.5197 5.4812 0.4011", "Al 3.2294 5.4812 1.9838", "Ni 5.7259 1.8271 2.1173", "Ni 2.4356 1.8271 0.2676", "Ni 0.8546 5.4812 2.6526", "Ni 4.1449 5.4812 4.5022"], "supercell, in primitive vectors": [[0, -2, 0], [-2, -1, -1], [2, 1, -1]]}, "the jump's two sites, Å": [[5.7259, 1.8271, 2.1173], [9.0161, 1.8271, 0.2676]], "the atom and its nearest at the start, from its first site": ["Ni 0.086 0 -0.06", "Al -0.222 2.221 0.895", "Al -1.294 1.404 -1.498", "Al -1.295 -1.405 -1.497", "Al -0.223 -2.223 0.894", "Al 0.924 -0.001 2.257", "Al 2.09 1.415 -0.402", "Al 2.091 -1.414 -0.403", "Al -2.331 0 0.648", "Al 0.995 -0.001 -2.523", "Ni -3.286 0 -1.842", "Al -1.303 1.415 3.286", "Al -1.305 -1.415 3.287", "Ni 1.713 -3.666 0.554", "Ni 1.713 3.665 0.554", "Al 0.813 -3.638 -1.71", "Al 0.815 3.643 -1.71", "Al 4.218 0.001 0.779", "Al 3.01 -2.235 2.031", "Al 3.008 2.236 2.034", "Ni 3.292 0 2.99"], "the atom and its nearest at the top, from its first site": ["Ni 1.922 -0.891 -3.222", "Al 0.549 0.465 -2.212", "Al 3.326 -2.503 -2.794", "Al 1.954 -1.495 -5.385", "Al 4.165 -0.072 -4.005", "Al -0.22 -2.155 -3.809", "Ni -0.014 0.033 -4.757", "Al 2.103 -1.317 -0.618", "Al 2.013 1.298 -5.041", "Ni 1.748 -3.642 -4.231", "Al 0.832 -3.605 -1.747", "Al 3.022 2.177 -2.761", "Al 2.192 1.428 -0.315", "Al -1.343 -1.399 -1.409", "Ni 3.296 -0.004 -6.706", "Al 5.341 -1.463 -1.407", "Al -0.377 2.303 -3.936", "Al 4.1 -3.776 -5.015", "Al 0.909 0.094 -7.304", "Al 5.201 1.4 -1.44", "Ni 5.135 -3.753 -2.303"]}, "run_times": ["r²SCAN relaxation of the perfect crystal (16 atoms): 66 s on 8 vCPUs (AMD EPYC).", "r²SCAN relaxations and nudged elastic band in the DFT code (127 atoms): 5,410 s on 16 vCPUs (AMD EPYC).", "r²SCAN single points along a jump, with their models in local orbitals, in the DFT code (127 atoms): 16,381 s on 32 vCPUs (Intel Xeon).", "PBEsol stresses of the perfect crystal, for its volume, in the DFT code (16 atoms): 97 s on 8 vCPUs (AMD EPYC).", "PBEsol single points along a jump, with their models in local orbitals, in the DFT code (127 atoms): 10,244 s on 32 vCPUs (Intel Xeon).", "RPBE stresses of the perfect crystal, for its volume, in the DFT code (16 atoms): 182 s on 8 vCPUs (Intel Xeon).", "RPBE single points along a jump, with their models in local orbitals, in the DFT code (127 atoms): 12,033 s on 32 vCPUs (AMD EPYC 9755).", "LAK stresses of the perfect crystal, for its volume, in the DFT code (16 atoms): 187 s on 8 vCPUs (Intel Xeon).", "LAK single points along a jump, with their models in local orbitals, in the DFT code (127 atoms): 8,502 s on 32 vCPUs (AMD EPYC).", "r²SCAN residual resistivity in the DFT code (127 atoms): 631 s on 16 vCPUs (AMD EPYC 9755)."]}